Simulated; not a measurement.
{"formula": "Sr6SnO8", "space_group": "Fm-3m", "property": "point defect", "of": {"defect": "interstitial Sr"}, "method": {"name": "r²SCAN supercell at one k-point, searched from several starting structures in PBEsol, relaxed in VASP, given its energies by single points in our DFT code, corrected for its size, and set against HSE06's band edges", "program": "VASP 6.6.1 for the supercells' structures, with our DFT code for their energies, our DFT code for the band edges and the permittivity, and pydefect 0.10.1 for the correction", "known_error": "This sort of defect wasn't checked systematically, but donors' levels deeper than 0.1 eV were 0.4 eV from measured ones on average, and anion vacancies' 0.6 eV; formation energies were 0.5 eV off for Schottky and Frenkel pairs, nearly all in halides, and a like calculation of neutral oxygen vacancies was 0.8 eV off. All those tests but the oxygen vacancies' had VASP's energies for the supercells, and not our DFT code's. The cells weren't relaxed again in our DFT code, which would usually change the energies only slightly."}, "notes": ["Charges from +2 to 0 were calculated, in a supercell of 60 atoms whose images lie 10.1 Å apart. There, at one mean-value k-point, away from Γ, VASP relaxed six defect structures with PBEsol, and then, with r²SCAN, the best at each charge that the defect held. A relaxation stops, often at its first step in the second functional, once it is predicted to gain under 4 meV more in the first or 8 meV in the second, and that gain is counted. One that runs out of steps may have up to 50 meV left. The size correction (after Kumagai and Oba) uses a static permittivity of 12.1.", "Only its likeliest places were calculated, so a lower one may have been missed. Only the nearest neighbours are listed, so longer bonds may be left out. HSE06 often makes so wide a gap too narrow, by a few tenths of an eV or, in the widest, by over 2 eV, so levels may lie further from one edge or both than is given, and one just inside the true gap may be missed. The edges' error also passes into the formation energies of charged states, and of those with a shallow or localised carrier.", "The remaining notes are on the crystal's structure and ground state.", "The gap in r²SCAN is typically 20 to 30% too narrow, by our tests."], "caution": "Some of these results are doubtful; see the notes after them.", "structure": {"cell": {"a": 10.135}, "sites": [["Sr", "24d", 0, 0.25, 0.25], ["Sn", "4a", 0, 0, 0], ["O", "8c", 0.25, 0.25, 0.25], ["O", "24e", 0.2105, 0, 0]], "relaxed_in": "r²SCAN", "starting_structure": "a calculated one, made by putting other elements into a structure from the Materials Project or the Crystallography Open Database and relaxing it with the learned potential PET-OMat"}, "values": {"host_band_gap_eV": 3.97, "stable_charges": [2, 1, 0], "further_charges_may_be_stable": true, "transition_levels": [{"charges": "+2/+1", "above_valence_band_eV": 3.82, "below_conduction_band_eV": 0.15, "kind": "shallow donor"}, {"charges": "+1/0", "above_valence_band_eV": 3.93, "below_conduction_band_eV": 0.04, "kind": "shallow donor"}], "formation_energy_with_fermi_level_at_valence_band_top_eV": {"+2": -5.28, "+1": -1.47, "0": 2.47}, "formation_energy_with_fermi_level_in_mid_gap_eV": -1.32, "growth_for_these_energies": {"favours_the_defect": "most", "chemical_potentials_from_elements_at_0_K_eV": {"Sr": -2.65}, "in_equilibrium_with": ["the phases into which the crystal would decompose, in its place", "elemental Sn", "solid SrO from the Materials Project", "solid Sr₂SnO₄ from the Materials Project"]}, "opposite_growth": {"chemical_potentials_from_elements_at_0_K_eV": {"Sr": -4.85}, "in_equilibrium_with": ["the phases into which the crystal would decompose, in its place", "O₂ gas at 1000 K and 1 bar", "solid SrO from the Materials Project"], "adds_to_formation_energy_eV": 2.2}}, "ground_state": {"method": "r²SCAN", "program": "our DFT code", "energy_above_hull_meV_per_atom": 31, "magnetic_order": "none"}, "notes_on_the_results": {"notes": ["Aligned by the mean electrostatic potential, HSE06's valence-band top lies 0.79 eV below r²SCAN's, and its conduction-band bottom 0.28 eV above r²SCAN's, whose gap is 2.90 eV with the supercell's settings. These values leave out spin–orbit coupling, which hardly changes the ground state's gap. Unless it is said below, a deep level stays put while those edges move, so its depth changes by that edge's shift.", "The formation energies and levels are from single points in our DFT code with r²SCAN, at the same k-point, on the structures that VASP relaxed: the perfect cell's and the defect's at a charge of +2. The elements' energies are our DFT code's too, as the chemical potentials are. The structures, the spins, the orbitals that decide which states count and the band masses are VASP's. So are r²SCAN's own gap and band edges above.", "The level (+2/+1) is shallow: no deeper state of its electron was found by a search that began in PBEsol, and a hydrogen-like model with a calculated band mass of 0.4 free-electron masses binds it by roughly 0.15 eV. The level (+1/0) is shallow: no deeper state of its electron was found by a search that began in PBEsol, and a hydrogen-like model with a calculated band mass of 0.4 free-electron masses binds it by roughly 0.037 eV.", "At a charge of +2, it has 6 O at 2.57 to 2.71 Å.", "These energies put the crystal 31 meV per atom above its competing phases of other formulas, so it is taken as level with them, which narrows the chemical potentials' range or fixes them. From its element at 0 K, whatever else that would form, it costs 2.65 eV less.", "No run was made at a negative charge, since the search stops where PBEsol shows no level of the defect's own for more electrons, so such a state isn't ruled out.", "O₂ is taken as no richer than at 1000 K and 1 bar, and all else is at 0 K. With the Fermi level less than 2.64 eV above the valence-band top its energy is below zero, so it would form until it had pushed the Fermi level back."]}, "run_times": {"this_property": ["Our DFT code, r²SCAN single point (15 atoms, 4×4×4 k-mesh): 11 s on 4 vCPUs (Intel Xeon 6975P-C).", "Our DFT code, HSE06 single point (15 atoms, 4×4×4 k-mesh): 19 s on 16 vCPUs (Intel Xeon 6975P-C).", "Our DFT code, r²SCAN single point with band energies (15 atoms, 4×4×4 k-mesh, bands at 4 k-points): 7 s on 4 vCPUs (Intel Xeon Platinum 8488C).", "Our DFT code, r²SCAN DFPT Γ-point phonons, permittivity and Born charges with their ground state (15 atoms, 4×4×4 k-mesh, further k-points of its own for the field's response): 35 s on 16 vCPUs (AMD EPYC).", "pydefect, finite-size charge corrections, 5 runs: 3 s each on 4 vCPUs (AMD EPYC), summing to 15 s.", "Our DFT code, r²SCAN single point, 2 runs (1 k-point): 19 s (60 atoms) and 21 s (61 atoms, charged cell) on 4 vCPUs (Intel Xeon).", "Its runs, timed or not, include those on the perfect crystal, and any on an element, but not those behind its hull of competing phases."]}}